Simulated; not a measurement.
{"formula": "Nb3Al", "space_group": "Pm-3n", "property": "sound speeds, the Debye temperature, and rough estimates of the thermal conductivity", "method": {"name": "Christoffel's equation for sound, starting from the crystal as relaxed in OFR2", "program": "VASP 6.6.1", "in_general": "The elastic constants, from strained cells in the ground state's own method, give the speeds and the Debye temperature. Cahill's model gives the conductivity of a glass, and Slack's formula a rough one for the crystal, with no scattering calculated and the anharmonicity guessed from Poisson's ratio. In our test on 51 measured crystals, with r²SCAN's elastic constants, Slack's was typically off by a factor of 2.6, either way. The ground state's own program gives the stresses. Our own scripts fit the elastic constants to them, and apply the published formulas."}, "structure": {"cell": {"a": 5.167}, "sites": [["Nb", "6c", 0.25, 0, 0.5], ["Al", "2a", 0, 0, 0]], "relaxed_in": "OFR2", "starting_structure": "a calculated one from the Materials Project"}, "values": {"longitudinal_sound_speed_of_a_polycrystal_in_km/s": null, "shear_sound_speed_of_a_polycrystal_in_km/s": null, "Debye_mean_of_the_sound_speeds_in_km/s": null, "highest_sound_speed_in_any_direction_in_km/s": null, "lowest_sound_speed_in_any_direction_in_km/s": null, "acoustic_impedance_of_a_polycrystal_in_MRayl": null, "Debye_temperature_from_the_elastic_constants_in_K": null, "least_lattice_thermal_conductivity_at_300_K_by_Cahill's_model_in_W/(m_K)": null, "lattice_thermal_conductivity_at_300_K_by_Slack's_formula_in_W/(m_K)": null}, "notes_on_the_results": {"notes": ["Sound, from the elastic constants by VASP's OFR2: not settled. Two cells with opposite strains lie on average 2.49 meV per atom lower than they would if their stress were linear in the strain, so the stresses give no reliable elastic constants. That happens where a strain of that size tips the atoms towards another arrangement."]}, "run_times": {"this_calculation": ["The learned potential PET-OMat, finite-difference Hessian to precondition DFT's relaxation, 3 runs (8 atoms): 1 to 15 s each on 4 vCPUs, summing to 31 s.", "VASP, OFR2 relaxation in a fixed cell for the elastic constants, 2 runs (8 atoms, 13×13×13 k-mesh): 19 min (5 steps) and 35 min (7 steps) on 32 vCPUs.", "VASP, OFR2 relaxation in a fixed cell for the elastic constants (8 atoms, 13×13×13 k-mesh, 1 step): 8.2 min on 16 vCPUs (AMD EPYC).", "VASP, OFR2 single point for the elastic constants (8 atoms, 13×13×13 k-mesh): 6.7 min on 16 vCPUs (AMD EPYC).", "Together these used 33 vCPU-hours."]}}